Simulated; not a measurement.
{"formula": "Ca2ZnBi2", "space_group": "P2_1/c", "property": "effective masses", "method": {"name": "r²SCAN+rVV10 without spin–orbit coupling or phonons, as the bare bands' conductivity masses, averaged over each edge's carriers at 300 K", "program": "The DFT code and BoltzTraP2 26.3.1", "known_error": "In our tests on two lead chalcogenides, of whose gaps spin–orbit coupling takes much, masses without it were about four times the measured ones or more."}, "notes": ["A carrier's mass is the harmonic mean over directions.", "The distance to the next band is the least at one k-point, among the states within 0.1 eV of the edge.", "The remaining notes are on the crystal's structure and ground state.", "Without spin–orbit coupling, the gap in r²SCAN+rVV10 of a compound of Pb, Bi or Po can be far wider than the real one, as it is in PbTe and Bi₂Te₃.", "With spin–orbit coupling a gap in r²SCAN+rVV10 is usually too narrow, so it needn't be nearer the real one than the gap without."], "caution": "Some of these results are doubtful; see the notes after them.", "values": {"electron_mass_mₑ": 0.64, "electron_masses_by_direction_mₑ": {"at 3° from a": 0.35, "along b": 0.64, "at 3° from the normal to the ab plane": 3.6}, "electron_density_of_states_mass_mₑ": 2.5, "effective_density_of_conduction_states_at_300_K_per_cm3": 9.9e+19, "conduction_bottom_at": "Γ", "distance_to_the_next_conduction_band_eV": 0.0, "hole_mass_mₑ": 0.26, "hole_masses_by_direction_mₑ": {"along b": 0.18, "at 13° from c": 0.28, "at 13° from the normal to the bc plane": 0.4}, "hole_density_of_states_mass_mₑ": 0.31, "effective_density_of_valence_states_at_300_K_per_cm3": 4.3e+18, "valence_top_at": "Γ", "distance_to_the_next_valence_band_eV": 0.0}, "structure": {"cell": {"a": 9.283, "b": 8.057, "c": 7.826, "beta": 89.88}, "sites": [["Ca", "4e", 0.0977, 0.2423, 0.0024], ["Ca", "4e", 0.3587, 0.7179, 0.507], ["Zn", "4e", 0.3806, 0.0822, 0.6746], ["Bi", "4e", 0.1295, 0.5711, 0.2447], ["Bi", "4e", 0.3655, 0.0913, 0.2776]], "relaxed_in": "r²SCAN+rVV10", "starting_structure": "a calculated one from the Alexandria database"}, "ground_state": {"method": "r²SCAN+rVV10", "program": "dft", "energy_above_hull_meV_per_atom": 17, "magnetic_order": "none"}, "notes_on_the_results": {"notes": ["Spin–orbit coupling, which is left out, takes much of HSE06's gap, so the real masses may be far from these, and even several times lighter.", "With spin–orbit coupling HSE06 leaves little or no gap, so the real crystal may be a semimetal without these band edges.", "The remaining notes are on the crystal's structure and ground state.", "Another structure of this formula, one from OQMD in space group Cmc2_1, lies 9 meV per atom below the crystal.", "Spin–orbit coupling takes the ground state's density of states at the Fermi level from 0.00 to 0.13 per eV per atom."]}, "run_times": {"this_property": ["r²SCAN+rVV10 single point with band energies, 6 runs (20 atoms, 48 k-points): from 29 s (bands at 221 k-points) to 62 s (bands at 320 k-points) on 16 vCPUs, summing to 4.2 min.", "BoltzTraP2, band interpolation and Boltzmann transport (20 atoms, 7 bands, 742 irreducible k-points): 20 s on 4 vCPUs (AMD EPYC).", "Together these used 69 vCPU-minutes."]}}